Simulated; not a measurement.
{"formula": "YPTeS3", "space_group": "P-1", "property": "band gap under pressure", "method": {"name": "r²SCAN+rVV10, from cells of slightly less and more volume with the shape and atoms relaxed, at 0 K", "program": "dft", "known_error": "In our tests of r²SCAN on nine mostly stiff crystals without moments, the gap's dE/d ln V was on average 1.0 eV from the measured one and its dE/dP 7 meV per GPa, though a soft crystal's error per GPa can be many times that."}, "notes": ["Its molecules, chains or layers are only weakly bound to one another, so the modulus, and any slope per GPa, is rough.", "The slopes leave out spin–orbit coupling, which can change them.", "The remaining notes are on the crystal's structure and ground state.", "Without spin–orbit coupling, a narrow gap in r²SCAN+rVV10 of a compound of Sb, Te, Hg or Tl can be too wide as well as too narrow."], "values": {"gap_slope_with_pressure_meV_per_GPa": -328, "gap_slope_with_log_volume_eV": 4.07, "least_direct_gap_slope_with_log_volume_eV": 3.94, "hydrostatic_bulk_modulus_GPa": 12.4}, "structure": {"cell": {"a": 6.617, "b": 6.625, "c": 7.436, "alpha": 87.25, "beta": 86.16, "gamma": 80.77}, "sites": [["Y", "2i", 0.2035, 0.2022, 0.0548], ["P", "2i", 0.305, 0.7577, 0.8054], ["Te", "2i", 0.3974, 0.2755, 0.3997], ["S", "2i", 0.0886, 0.0142, 0.7557], ["S", "2i", 0.1291, 0.5269, 0.7919], ["S", "2i", 0.3881, 0.7768, 0.067]], "relaxed_in": "r²SCAN+rVV10", "starting_structure": "a calculated one from the Open Quantum Materials Database"}, "ground_state": {"method": "r²SCAN+rVV10", "program": "dft", "energy_above_hull_meV_per_atom": 104, "band_gap_eV": 1.07, "band_gap_with_spin_orbit_eV": 1.06, "magnetic_order": "none"}, "notes_on_the_results": {"notes": ["With 2% less and more volume (steps of 0.02 in ln V), and the shape and atoms relaxed, the pressure changes by +0.28 and −0.22 GPa, which is a bulk modulus of 12.4 GPa. Each 1% of volume changes a by 0.12%, b by −0.01% and c by 0.91%, and the angles too.", "The r²SCAN+rVV10 gap changes by −83 meV when squeezed and by +80 meV when stretched, so dE/d ln V is 4.07 eV and dE/dP is −327.7 meV per GPa.", "The least direct gap changes by −81 meV when squeezed and by +77 meV when stretched, so its dE/d ln V is 3.94 eV and its dE/dP is −317.3 meV per GPa."]}, "run_times": {"this_property": ["r²SCAN+rVV10 relaxation in a fixed cell, 11 runs (12 atoms, 140 k-points): from 13 s (1 step) to 39 s (6 steps) on 16 vCPUs (Intel Xeon), summing to 5.5 min.", "r²SCAN+rVV10 single point with band energies, 3 runs (12 atoms, 36 k-points, bands at 71 k-points): 9 to 10 s each on 16 vCPUs (Intel Xeon), summing to 29 s.", "Together these used 96 vCPU-minutes."]}}